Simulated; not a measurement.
{"formula": "Ag2HgSnTe2S2", "space_group": "C2", "property": "point defect", "of": {"defect": "Sr on Ag's site"}, "method": {"name": "HSE06 supercell at one k-point, with the atoms held where r²SCAN+rVV10 left them after a search in PBEsol, and corrected for its size", "program": "VASP 6.6.1, with our DFT code for the band gap and the permittivities, and pydefect 0.10.1 for the correction"}, "notes": ["Charges from +1 to −1 were calculated, in a supercell of 48 atoms whose images lie 11.4 Å apart. There, at one mean-value k-point, away from Γ, VASP relaxed eleven defect structures with PBEsol, and then, with r²SCAN+rVV10, the best at each charge that the defect held. A relaxation stops, often at its first step in the second functional, once it is predicted to gain under 4 meV more in the first or 8 meV in the second, and that gain is counted. One that runs out of steps may have up to 50 meV left. The size correction (after Kumagai and Oba) uses a static permittivity of 13.5 to 17.2 by axis, from our DFT code's perturbation theory with r²SCAN. That functional gives this crystal a direct gap of only 0.26 eV, so the permittivity is a rough one, from a coarse k-mesh that avoids the points of high symmetry.", "A shallow level's depth isn't the hybrid's own, since the model takes its mass and permittivity from the study in r²SCAN.", "The remaining notes are on the crystal's structure and ground state.", "The ground state's two gaps alone don't show whether spin–orbit coupling has inverted the bands.", "r²SCAN+rVV10 puts Cu's and Ag's filled d levels too high, so such a compound's gap is typically 0.6 to 1.1 eV too narrow, and can close."], "caution": "Some of these results are doubtful; see the notes after them.", "values": {"host_band_gap_eV": 0.65, "stable_charges": [1, 0], "transition_levels": [{"charges": "+1/0", "above_valence_band_eV": 0.65, "below_conduction_band_eV": 0.0, "kind": "shallow donor"}]}, "structure": {"cell": {"a": 13.695, "b": 6.025, "c": 6.037, "beta": 115.1}, "sites": [["Ag", "4c", 0.247, 0, 0.3164], ["Hg", "2a", 0, 0.5451, 0], ["Sn", "2b", 0, 0.0584, 0.5], ["Te", "4c", 0.1405, 0.7852, 0.8666], ["S", "4c", 0.1143, 0.2687, 0.3588]], "relaxed_in": "r²SCAN+rVV10", "starting_structure": "a calculated one from the Open Quantum Materials Database"}, "ground_state": {"method": "r²SCAN+rVV10", "program": "our DFT code", "energy_above_hull_meV_per_atom": 59, "magnetic_order": "none"}, "notes_on_the_results": {"notes": ["VASP then ran HSE06 on two of the defect's structures and on the perfect cell, with the atoms held. Those are the states that were stable in r²SCAN or might become so, and the hybrid hasn't tested any other charge. The valence-band top is the perfect cell's highest level, moved by r²SCAN's step from its k-point to the true top, and the gap of 0.7 eV is HSE06's by our DFT code. These values leave out spin–orbit coupling, which narrows the ground state's gap by 0.07 eV.", "As the Fermi level rises through the gap, the defect's charge goes from +1 to 0. (+1/0) is shallow: no deeper state of its electron was found, and a hydrogen-like model with a calculated band mass of 0.1 free-electron masses binds it by under 0.01 eV. No negative state was found to be stable in the gap.", "Counting from the valence-band top, the study from r²SCAN+rVV10's energies, in the same gap, has (+1/0) shallow, under 0.01 eV from the conduction-band bottom by a hydrogen-like model.", "At a charge of +1, it has 2 S at 2.82 Å and 3 Te at 3.23 to 3.71 Å, where Ag had 2 S at 2.50 to 2.53 Å and 2 Te at 2.80 to 2.83 Å, and lies 0.5 Å off the site.", "In HSE06 some of the charge is in a band at a charge of 0, so that state is left out.", "These further numbers aren't settled. A state at a charge of 0 isn't counted, since some of the charge is in a band. If it is counted, then by HSE06's own states, at +1 and 0, (+1/0) lies 0.80 eV inside the conduction band. The energy of so spread an electron depends on the cell. At its one k-point, the perfect crystal's lowest empty level lies 0.95 eV above the conduction-band bottom, and the electron gains up to 0.10 eV by exchange with itself.", "With so narrow a gap in r²SCAN the bands are far from parabolic, so the band mass is rough, and so is a shallow level's depth. Only the nearest neighbours are listed, so longer bonds may be left out."], "on_the_method": {"known_error": "Twenty donors' levels were 0.13 eV from measured ones on average, but the eight deeper than 0.1 eV were 0.3 off and the worst 1.2."}}, "run_times": {"this_property": ["Our DFT code, r²SCAN single point, 2 runs (8 atoms): 6 s (48 k-points) and 18 s (200 k-points) on 4 vCPUs (AMD EPYC).", "Our DFT code, r²SCAN single point with band energies (8 atoms, 96 k-points, bands at 194 k-points): 19 s on 16 vCPUs (AMD EPYC).", "Our DFT code, r²SCAN single point with band energies, 3 runs (8 atoms, 96 k-points): from 13 s (bands at 6 k-points) to 19 s (bands at 16 k-points) on 4 vCPUs (AMD EPYC), summing to 48 s.", "Our DFT code, HSE06 single point with band energies, 2 runs (8 atoms, 75 k-points): 2.7 min (bands at 5 k-points) and 2.9 min (bands at 2 k-points) on 16 vCPUs.", "Our DFT code, HSE06 single point (8 atoms, 75 k-points): 60 s on 16 vCPUs (AMD EPYC).", "Our DFT code, r²SCAN single point with band energies (8 atoms, 75 k-points, bands at 4 k-points): 10 s on 4 vCPUs (AMD EPYC 9R45).", "Our DFT code, r²SCAN DFPT permittivity and Born charges with their ground state (8 atoms, 48 k-points): 8.1 min on 4 vCPUs (Intel Xeon 6975P-C).", "Our DFT code, r²SCAN DFPT Γ-point phonons with their ground state (8 atoms, 48 k-points): 46 min on 4 vCPUs (AMD EPYC).", "pydefect, finite-size charge corrections, 13 runs: 2 to 4 s each on 4 vCPUs (AMD EPYC), summing to 40 s.", "Its runs, timed or not, include those on the perfect crystal, and the semilocal search for the defect's structures."]}}